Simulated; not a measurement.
{"formula": "Ba2BiInO6", "space_group": "Pn-3", "property": "spin–orbit splittings at the band edges", "method": {"name": "r²SCAN with spin–orbit coupling", "program": "dft", "known_error": "In our tests on 11 semiconductors with no atom heavier than tellurium, r²SCAN's split-off energies were typically 5% under the measured ones (in Carrier and Wei, arXiv:cond-mat/0403409), while its gaps are usually too narrow, and its spin splittings have had only one test against measurement (Sakano et al., arXiv:1205.3005)."}, "notes": ["The bands, and so the gap, were made self-consistent with spin–orbit coupling, with no atom moved.", "The crystal has an inversion, which with time reversal keeps every level twofold, so no band's spins are split.", "The remaining notes are on the crystal's structure and ground state.", "The gap of an oxide of Zn, Cd, In or tetravalent Sn in r²SCAN is often half the real one."], "caution": "The crystal's structure or ground state is in some doubt; see the notes after the results.", "values": {"r²SCAN_gap_without_the_coupling_eV": 0.46, "r²SCAN_gap_with_the_coupling_eV": 0.47, "valence_top_at": "Γ", "conduction_bottom_at": "Γ", "valence_spin_splitting_meV": 0, "valence_spin_splitting_coefficient_α_eV_Å": 0, "conduction_spin_splitting_meV": 0, "conduction_spin_splitting_coefficient_α_eV_Å": 0}, "structure": {"origin_choice": 2, "cell": {"a": 8.465}, "sites": [["Ba", "2a", 0.25, 0.25, 0.25], ["Ba", "6d", 0.25, 0.75, 0.75], ["Bi", "4b", 0, 0, 0], ["In", "4c", 0.5, 0.5, 0.5], ["O", "24h", 0.0123, 0.513, 0.7469]], "relaxed_in": "r²SCAN", "starting_structure": "a calculated one from the Materials Project"}, "ground_state": {"method": "r²SCAN", "program": "dft", "energy_above_hull_meV_per_atom": 0, "magnetic_order": "none"}, "notes_on_the_results": {"notes": ["Without the coupling, the valence edge at Γ is a threefold level. With it, the second pair of levels there lies under 1 meV lower than the first, and the third 14 meV lower. The closest fit to one threefold level has a split-off energy of 14 meV. That doesn't count as a value, since without the coupling another level lies only 93 meV beyond it, and may be among those pairs.", "Without the coupling, the conduction edge isn't a threefold level that lies clear of the other bands, so it gets no split-off energy.", "The remaining notes are on the crystal's structure and ground state.", "The ground state's band edges weren't searched for again with spin–orbit coupling, so its gap with that may be too wide."]}, "run_times": {"this_property": ["r²SCAN+SOC single point with band energies (40 atoms, 32 k-points, with a search for the band edges over many further k-points): 30 s on 16 vCPUs (AMD EPYC)."]}}